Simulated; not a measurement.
{"formula": "Pd2CuZn", "space_group": "P4/mmm", "property": "orbital make-up of the electronic states", "method": {"name": "r²SCAN, with Löwdin's projections of the states", "program": "our DFT code", "known_error": "In our tests on 61 crystals, our DFT code and VASP agreed within 0.05 eV on a centre and 1 point on a share nine times in ten, but another choice of orbitals often changes a share by 10 to 60% of itself, and typically moves a centre by 0.1 eV, or by 0.3 for an early metal's d and 0.7 for a metal's p."}, "notes": ["Our DFT code projects the states on free atoms' orbitals, made orthogonal by Löwdin's method, and our own script averages over energy, so counts and shares are approximate.", "A shell's centre is the mean energy of the middle 80% of its filled states, over all its element's atoms, and its marks are the means around their 10% and 90% points. Its count includes its share of the bonds, so a formally empty shell has one too.", "In our tests against measurement (in arXiv:1505.05245 and arXiv:2007.11150), r²SCAN put the d states of Zn and Cd 1.6 to 3.2 eV too high.", "Energies are from the Fermi level, and states are counted down to −12 eV, or −17 for Zn 3d. A shell may have gaps between its marks, so its centre is a mean and needn't be a level. Weight in a distant band can pull a mark far out, and the centre too.", "Densities of states are of both spins, and are converged to about 5%, except beside narrow peaks and in dips. Those at the Fermi level are averaged over about 0.1 eV, so beside a steep edge they take in its tail."], "caution": "Some of these results are doubtful; see the notes after them.", "structure": {"cell": {"a": 3.006, "c": 5.982}, "sites": [["Pd", "2g", 0, 0, 0.2498], ["Cu", "1c", 0.5, 0.5, 0], ["Zn", "1d", 0.5, 0.5, 0.5]], "relaxed_in": "r²SCAN", "starting_structure": "a calculated one from the Open Quantum Materials Database"}, "values": {"filled_shells": {"Pd 4d": {"electrons_per_atom": 9.5, "centre_eV": -3.09, "lower_mark_eV": -5.1, "upper_mark_eV": -1.3}, "Cu 3d": {"electrons_per_atom": 9.8, "centre_eV": -2.22, "lower_mark_eV": -4.0, "upper_mark_eV": -1.1}, "Zn 3d": {"electrons_per_atom": 10.0, "centre_eV": -7.36, "lower_mark_eV": -7.6, "upper_mark_eV": -6.4}}, "states_at_the_fermi_level_per_eV_per_atom": 0.18, "mean_states_per_eV_per_atom_in_ranges_from_the_fermi_level": {"−1.5 to 0 eV": 1.0, "−0.3 to 0 eV": 0.18, "0 to 0.3 eV": 0.2, "0 to 1.5 eV": 0.29}, "shares_at_the_fermi_level_percent": {"Pd 4d": 27, "Cu 3d": 15, "Zn 3d": 1, "the rest": 57}, "states_at_the_fermi_level_per_eV_per_atom_of_its_element": {"Pd 4d": 0.097, "Cu 3d": 0.11, "Zn 3d": 0.006}}, "ground_state": {"method": "r²SCAN", "program": "our DFT code", "energy_above_hull_meV_per_atom": 15, "magnetic_order": "none"}, "notes_on_the_results": {"notes": ["Within 1.5 eV of the Fermi level the density of states, per eV and atom and averaged over about 0.1 eV, is highest (2.71) at −1.10 eV. Within 1.5 eV of the Fermi level it is lowest (0.18) at −0.05 eV.", "The rest of the states lies in shells that aren't named, such as most elements' outer s, or in no orbital, as between the atoms. At the Fermi level it is so large that the named shells are a poor description. Most metals' empty p shells aren't projected on, so their neighbours' counts and shares take in part of that weight.", "The remaining notes are on the crystal's structure and ground state.", "The crystal lies 15 meV per atom above another structure of this formula, one from the Materials Project in space group Fm-3m."]}, "run_times": {"this_property": ["Our DFT code, r²SCAN single point with density of states (4 atoms, 864 k-points, 5,324-point k-mesh for the density of states): 29 s on 4 vCPUs (Intel Xeon)."]}}